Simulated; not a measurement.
{"formula": "C11H8IN3O", "space_group": "P-1", "property": "band gap under pressure", "method": {"name": "r²SCAN+rVV10, from cells of slightly less and more volume with the shape and atoms relaxed, at 0 K", "program": "dft", "known_error": "In our tests of r²SCAN on nine mostly stiff crystals without moments, the gap's dE/d ln V was on average 1.0 eV from the measured one and its dE/dP 7 meV per GPa, though a soft crystal's error per GPa can be many times that."}, "notes": ["Its molecules, chains or layers are only weakly bound to one another, so the modulus, and any slope per GPa, is rough.", "The slopes leave out spin–orbit coupling, which can change them.", "The remaining notes are on the crystal's structure and ground state.", "In a crystal of molecules, the gap in r²SCAN+rVV10 was typically 35 to 45% narrower than by G₀W₀ in our tests."], "values": {"gap_slope_with_pressure_meV_per_GPa": -135, "gap_slope_with_log_volume_eV": 1.72, "least_direct_gap_slope_with_log_volume_eV": 1.66, "hydrostatic_bulk_modulus_GPa": 12.8}, "structure": {"cell": {"a": 5.887, "b": 7.419, "c": 12.852, "alpha": 80.42, "beta": 84.88, "gamma": 68.51}, "sites": [["C", "2i", 0.0167, 0.0048, 0.2107], ["C", "2i", 0.0418, 0.518, 0.2202], ["C", "2i", 0.0856, 0.905, 0.3112], ["C", "2i", 0.0909, 0.1242, 0.6147], ["C", "2i", 0.17, 0.5919, 0.6441], ["C", "2i", 0.1694, 0.4006, 0.8382], ["C", "2i", 0.1799, 0.6998, 0.5356], ["C", "2i", 0.2269, 0.9237, 0.8158], ["C", "2i", 0.3365, 0.0468, 0.6416], ["C", "2i", 0.3814, 0.5105, 0.7027], ["C", "2i", 0.4045, 0.947, 0.7414], ["H", "2i", 0.1556, 0.0221, 0.1529], ["H", "2i", 0.1664, 0.3226, 0.9174], ["H", "2i", 0.176, 0.2583, 0.4702], ["H", "2i", 0.2125, 0.5315, 0.1875], ["H", "2i", 0.2755, 0.8463, 0.3309], ["H", "2i", 0.4045, 0.1127, 0.2395], ["H", "2i", 0.4737, 0.0688, 0.5842], ["H", "2i", 0.4495, 0.4751, 0.3311], ["O", "2i", 0.3692, 0.721, 0.4983], ["N", "2i", 0.0367, 0.2303, 0.5138], ["N", "2i", 0.0418, 0.4227, 0.3175], ["N", "2i", 0.3817, 0.4141, 0.7999], ["I", "2i", 0.3343, 0.7838, 0.9685]], "relaxed_in": "r²SCAN+rVV10", "starting_structure": "a measured one from the Crystallography Open Database"}, "ground_state": {"method": "r²SCAN+rVV10", "program": "dft", "energy_above_hull_meV_per_atom": 281, "band_gap_eV": 2.24, "band_gap_with_spin_orbit_eV": 2.21, "magnetic_order": "none"}, "notes_on_the_results": {"notes": ["With 2% less and more volume (steps of 0.02 in ln V), and the shape and atoms relaxed, the pressure changes by +0.28 and −0.23 GPa, which is a bulk modulus of 12.8 GPa. Each 1% of volume changes a by 0.24%, b by 0.46% and c by 0.26%, and the angles too.", "The r²SCAN+rVV10 gap changes by −35 meV when squeezed and by +33 meV when stretched, so dE/d ln V is 1.72 eV and dE/dP is −134.7 meV per GPa.", "The least direct gap changes by −34 meV when squeezed and by +33 meV when stretched, so its dE/d ln V is 1.66 eV and its dE/dP is −130.3 meV per GPa.", "The remaining notes are on the crystal's structure and ground state.", "Its volume ends 7% smaller than in the measured structure from which it began. The calculation leaves out thermal and zero-point expansion."]}, "run_times": {"this_property": ["r²SCAN+rVV10 relaxation in a fixed cell, 11 runs (48 atoms, 100 k-points): from 34 s (1 step) to 3.0 min (10 steps) on 16 vCPUs, summing to 19 min.", "r²SCAN+rVV10 single point with band energies, 3 runs (48 atoms, 24 k-points): from 21 s (bands at 64 k-points) to 30 s (bands at 63 k-points) on 16 vCPUs (Intel Xeon), summing to 78 s.", "Together these used 5.4 vCPU-hours."]}}